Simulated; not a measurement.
{"formula": "LaSc2Zr", "space_group": "P4/mmm", "property": "relaxed structure and formation energy", "method": {"name": "r²SCAN", "program": "dft", "known_error": "On alloys and other crystals with few anions or none in our tests, it missed measured formation enthalpies by 0.05 eV per atom and volumes by 1.5% on average. Its competing phases and elements may have used any of our builds. Put on one zero, their energies agreed within 0.13 meV per atom in nine of ten, but about one magnetic run in fifty ended in another state."}, "notes": ["A learned potential took the relaxation's first steps, and DFT finished it. No distortion of lower symmetry was looked for, except any that an order of spins or orbitals brings, so the crystal may be unstable against one.", "The hull is built from a list of measured and predicted phases of these elements, in the same method. Most of those were relaxed by a learned potential and then loosely by DFT, which in a few left the potential's cell as it was.", "In our tests the cohesive energies of 22 transition metals missed by 0.4 eV per atom on average, and a compound carries its elements' errors in proportion.", "The states at the Fermi level are averaged over about 0.1 eV.", "Our list of phases has no other structure of this formula, so none was compared."], "caution": "Some of these results are doubtful; see the notes after them.", "structure": {"cell": {"a": 3.329, "c": 9.827}, "sites": [["La", "1a", 0, 0, 0], ["Sc", "2h", 0.5, 0.5, 0.2817], ["Zr", "1b", 0, 0, 0.5]], "relaxed_in": "r²SCAN", "before_relaxation": {"source": "a calculated one from the Alexandria database", "space_group": "P4/mmm", "cell": {"a": 3.317, "c": 9.73}, "sites": [["La", "1a", 0, 0, 0], ["Sc", "2h", 0.5, 0.5, 0.2799], ["Zr", "1b", 0, 0, 0.5]]}}, "values": {"formation_energy_eV_per_atom": 0.083, "energy_above_hull_meV_per_atom": 88, "cohesive_energy_eV_per_atom": 4.34, "band_gap_eV": 0.0, "states_at_fermi_level_per_eV_per_atom": 1.49, "unenhanced_sommerfeld_coefficient_mJ_per_K2_per_mol_of_atoms": 3.51, "density_g_per_cm3": 4.88, "volume_Å3_per_atom": 27.23, "magnetic_order": "antiferromagnetic", "kind_of_order_is_decided_in_this_method": false, "net_moment_μB_per_formula_unit": 0.0, "dimensions_of_bonding": 3, "is_polar": false, "nearest_neighbours_Å": {"Sc–Zr": 3.18, "La–La": 3.33}, "neighbours": {"La": "4 La at 3.33 Å and 8 Sc at 3.63 Å [cuboctahedron]", "Sc": "4 Zr at 3.18 Å, 4 Sc at 3.33 Å and 4 La at 3.63 Å [cuboctahedron]", "Zr": "8 Sc at 3.18 Å and 4 Zr at 3.33 Å [cuboctahedron]"}, "lowest_mixture_of_other_formulas": [{"formula": "Sc", "share_of_atoms": 0.469}, {"formula": "ScZr8", "space_group": "P6/mmm", "share_of_atoms": 0.281, "formation_energy_eV_per_atom": -0.02, "structure_is_by_analogy": true}, {"formula": "La", "share_of_atoms": 0.25}], "energy_above_that_mixture_meV_per_atom": 88}, "notes_on_the_results": {"notes": ["The formation energy is relative to double hcp La, hcp Sc (ferromagnetic in r²SCAN, unlike the real metal; the moments lower that metal by about 40 meV per Sc atom) and ω-Zr (lower in r²SCAN than its usual form).", "The magnetic order is undecided, since the lowest states are too close to rank with confidence. DFT often gives a metal weak moments that the real one lacks, so this one's may not be real."]}, "run_times": {"relaxation_and_ground_state": ["The learned potential PET-MAD, first guess at the structure, which DFT may not use (4 atoms): 10 s on 4 vCPUs (Intel Xeon).", "r²SCAN single point, 10 runs: from 5 s (4 atoms, 288 k-points, spin-polarised, light settings) to 37 s (8 atoms, 144 k-points, spin-polarised, light settings) on 4 vCPUs (AMD EPYC), summing to 2.4 min.", "r²SCAN single point (8 atoms, 968 k-points, spin-polarised): 34 s on 16 vCPUs (AMD EPYC).", "r²SCAN relaxation, 2 runs (4 atoms, 384 k-points, spin-polarised, 5 steps): 15 to 26 s each on 4 vCPUs (AMD EPYC).", "r²SCAN relaxation, 4 runs (4 atoms): from 12 s (1,936 k-points, 4 steps) to 22 s (1,936 k-points, spin-polarised, 4 steps) on 16 vCPUs (AMD EPYC), summing to 67 s.", "r²SCAN single point with band energies (8 atoms, 968 k-points, bands at 126 k-points, spin-polarised): 52 s on 16 vCPUs (AMD EPYC).", "Together these used 54 vCPU-minutes."]}}